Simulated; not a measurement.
{"formula": "YV2Al20", "space_group": "Fd-3m", "property": "plasma frequency and Fermi velocity", "method": {"name": "r²SCAN", "program": "The DFT code and BoltzTraP2 26.3.1", "known_error": "In our tests on 28 metals, its plasma frequencies missed the measured ones by 13% in the median and were mostly too high, most of all in the magnets Fe and FeSn, at 1.7 and 2.6 times the measured."}, "notes": ["BoltzTraP2 interpolated the bands from 511 irreducible k-points. The sums over the Fermi surface are at 300 K, without spin–orbit coupling. The plasma frequency is Drude's, unscreened. All electrons are taken to have one mean free path λ, which isn't calculated. Correlations that make electrons heavier are left out."], "values": {"plasma_frequency_eV": 2.68, "rms_fermi_velocity_1e5_m_per_s": 3.77, "resistivity_times_mean_free_path_1e-16_ohm_m2": 28.8}, "structure": {"origin_choice": 2, "cell": {"a": 14.397}, "sites": [["Y", "8a", 0.125, 0.125, 0.125], ["V", "16d", 0.5, 0.5, 0.5], ["Al", "16c", 0, 0, 0], ["Al", "48f", 0.4868, 0.125, 0.125], ["Al", "96g", 0.0589, 0.0589, 0.3257]], "relaxed_in": "r²SCAN", "starting_structure": "a measured one from the Crystallography Open Database"}, "ground_state": {"method": "r²SCAN", "program": "dft", "energy_above_hull_meV_per_atom": 0, "magnetic_order": "none"}, "notes_on_the_results": {"notes": ["On their own k-mesh, these sums have 0.31 states per eV and atom at the Fermi level."]}, "run_times": {"this_property": ["r²SCAN single point with band energies, 11 runs (46 atoms, 4×4×4 k-mesh): from 8 s (bands at 10 k-points) to 1.7 min (bands at 511 k-points) on 16 vCPUs (AMD EPYC), summing to 8.9 min.", "BoltzTraP2, band interpolation and Boltzmann transport, 6 runs (46 atoms, 14 bands): from 3 s (10 irreducible k-points) to 11 s (511 irreducible k-points) on 4 vCPUs (Intel Xeon), summing to 28 s.", "Together these used 2.4 vCPU-hours."]}}